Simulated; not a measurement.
{"formula": "SrCaSnN", "space_group": "Cmcm", "property": "surface energy and work function", "of": {"face": "(0 1 0)", "terminations": ["half a plane of Sr, with Sn at 1.65 Å beneath it as cut", "half a plane of Sr, with N at 1.74 Å beneath it as cut"]}, "method": {"name": "r²SCAN on a slab", "program": "dft", "known_error": "In our r²SCAN tests, work functions were 0.2 eV too low on average and up to 0.7 (37 faces of 16 crystals), and five elements' mean surface energies within 21% of measurement; compounds' are untested."}, "notes": ["The surface stress is rough: in our test on one face of a metal, it went from 0.8 to 1.9 N/m with the mesh and the thickness.", "The cut leaves half of one plane on each side, and a face that ends in a whole plane can have very different values.", "The cut breaks 16.6 Sr–Sn (3.48 to 3.84 Å) and 5.5 Sr–N (2.54 Å) bonds per nm², besides 5.5 Ca–Sn (3.81 Å) contacts, for the two new faces together.", "The slab's two sides differ, so its energy and stress are their means, and any pair of numbers is in the order of the terminations.", "The slab is bare and stoichiometric. A learned potential (PET-OMat) chose its cut and starting positions, from which r²SCAN relaxed it, with its middle held. A reconstruction may have been missed, and no other thickness was tried.", "The values leave out spin–orbit coupling."], "structure": {"cell": {"a": 3.7, "b": 21.02, "c": 4.893}, "sites": [["Sr", "4c", 0, 0.1194, 0.25], ["Ca", "4c", 0, 0.2778, 0.25], ["Sn", "4c", 0, 0.4592, 0.25], ["N", "4c", 0, 0.7022, 0.25]], "relaxed_in": "r²SCAN", "starting_structure": "a calculated one, made by putting other elements into a structure from the Materials Project or the Crystallography Open Database and relaxing it with the learned potential PET-OMat", "slab": {"atoms": 16, "thickness_A": 10.5, "surface_cell": {"a": 4.89, "b": 7.4, "gamma": 90.0}}}, "values": {"mean_surface_energy_J_per_m2": 0.89, "work_function_eV": [2.19, 2.06], "mean_tensile_surface_stress_averaged_over_directions_N_per_m": 0.6, "outer_atoms_move_out_from_slab_middle_A": [{"Sr": -0.57}, {"Sr": -0.13}]}, "ground_state": {"method": "r²SCAN", "program": "dft", "energy_above_hull_meV_per_atom": 38, "magnetic_order": "none"}, "notes_on_the_results": {"notes": ["Another cut of this face gives 0.92 J/m², as the mean of its two sides."]}, "run_times": {"this_property": ["The learned potential PET-OMat, first guess at the structure, which DFT may not use (8 atoms): 9 s on 4 vCPUs (AMD EPYC).", "The learned potential PET-OMat, screening and relaxations of candidate slabs, 3 runs (at most 112 atoms): from 31 s (1 face) to 3.9 min (14 faces) on 16 vCPUs (AMD EPYC), summing to 5.2 min.", "r²SCAN relaxation in a fixed cell, 4 runs (cell with vacuum): from 21 s (8 atoms, 80 k-points, 5 steps) to 88 s (24 atoms, 40 k-points, 5 steps) on 16 vCPUs (Intel Xeon), summing to 3.4 min.", "r²SCAN single point, 7 runs: from 22 s (8 atoms, 1,152 k-points) to 97 s (32 atoms, 48 k-points, cell with vacuum) on 16 vCPUs, summing to 5.5 min.", "r²SCAN single point (8 atoms, 180 k-points, cell with vacuum): 50 s on 4 vCPUs (Intel Xeon).", "Together these used 3.8 vCPU-hours.", "These runs were for 4 cuts of its faces together."]}}